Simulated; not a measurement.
{"formula": "Cu2In2Sn", "space_group": "C2/c", "property": "orbital make-up of the electronic states", "method": {"name": "r²SCAN, with Löwdin's projections of the states", "program": "our DFT code", "known_error": "In our tests on 61 crystals, our DFT code and VASP agreed within 0.05 eV on a centre and 1 point on a share nine times in ten, but another choice of orbitals often changes a share by 10 to 60% of itself, and typically moves a centre by 0.1 eV, or by 0.3 for an early metal's d and 0.7 for a metal's p."}, "notes": ["Our DFT code projects the states on free atoms' orbitals, made orthogonal by Löwdin's method, and our own script averages over energy, so counts and shares are approximate.", "A shell's centre is the mean energy of the middle 80% of its filled states, over all its element's atoms, and its marks are the means around their 10% and 90% points. Its count includes its share of the bonds, so a formally empty shell has one too.", "Energies are from the Fermi level, and states are counted down to −12 eV, or −17 for In 5s, In 5p, Sn 5s and Sn 5p. A shell may have gaps between its marks, so its centre is a mean and needn't be a level. Weight in a distant band can pull a mark far out, and the centre too.", "Densities of states are of both spins, and are converged to about 5%, except beside narrow peaks and in dips. Those at the Fermi level are averaged over about 0.1 eV, so beside a steep edge they take in its tail.", "The rest of the states lies in shells that aren't named, such as most elements' outer s, or in no orbital, as between the atoms. Most metals' empty p shells aren't projected on, so their neighbours' counts and shares take in part of that weight.", "These states are calculated without spin–orbit coupling, which would split In 5p and Sn 5p.", "The remaining notes are on the crystal's structure and ground state.", "r²SCAN puts grey tin, the reference for Sn, about 0.1 eV per atom too far below white tin, the metal (against the real difference in Mehl et al., arXiv:2010.07168). So a metal's formation energy can be about 0.1 eV too high for each Sn atom, as our fit to measured intermetallics also finds, with a wide scatter. That changes its energy above the hull only where elemental Sn is a competing phase."], "values": {"filled_shells": {"Cu 3d": {"electrons_per_atom": 9.7, "centre_eV": -3.46, "lower_mark_eV": -4.3, "upper_mark_eV": -2.6}, "In 5s": {"electrons_per_atom": 1.3, "centre_eV": -5.33, "lower_mark_eV": -8.6, "upper_mark_eV": -1.4}, "In 5p": {"electrons_per_atom": 2.1, "centre_eV": -3.43, "lower_mark_eV": -8.1, "upper_mark_eV": -0.6}, "Sn 5s": {"electrons_per_atom": 1.6, "centre_eV": -6.7, "lower_mark_eV": -9.8, "upper_mark_eV": -1.7}, "Sn 5p": {"electrons_per_atom": 2.5, "centre_eV": -3.16, "lower_mark_eV": -7.4, "upper_mark_eV": -0.5}}, "states_at_the_fermi_level_per_eV_per_atom": 0.31, "mean_states_per_eV_per_atom_in_ranges_from_the_fermi_level": {"−1.5 to 0 eV": 0.41, "−0.3 to 0 eV": 0.34, "0 to 0.3 eV": 0.28, "0 to 1.5 eV": 0.33}, "shares_at_the_fermi_level_percent": {"In 5p": 38, "Sn 5p": 28, "In 5s": 10, "Cu 3d": 10, "Sn 5s": 5, "the rest": 10}, "states_at_the_fermi_level_per_eV_per_atom_of_its_element": {"Cu 3d": 0.074, "In 5s": 0.074, "In 5p": 0.29, "Sn 5s": 0.082, "Sn 5p": 0.42}}, "structure": {"cell": {"a": 11.45, "b": 6.185, "c": 6.646, "beta": 121.02}, "sites": [["Cu", "8f", 0.0555, 0.1842, 0.4723], ["In", "8f", 0.2106, 0.1173, 0.2656], ["Sn", "4e", 0, 0.579, 0.25]], "relaxed_in": "r²SCAN", "starting_structure": "a calculated one from the Alexandria database"}, "ground_state": {"method": "r²SCAN", "program": "our DFT code", "energy_above_hull_meV_per_atom": 98, "magnetic_order": "none"}, "notes_on_the_results": {"notes": ["Within 1.5 eV of the Fermi level the density of states, per eV and atom and averaged over about 0.1 eV, is highest (0.48) at −1.35 eV. Within 1.5 eV of the Fermi level it is lowest (0.26) at +0.25 eV."]}, "run_times": {"this_property": ["Our DFT code, r²SCAN single point with density of states (10 atoms, 294 k-points, 2,352-point k-mesh for the density of states): 58 s on 16 vCPUs (AMD EPYC)."]}}